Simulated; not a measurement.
{"formula": "Ag2Te2O5", "space_group": "Ima2", "property": "effective masses", "method": {"name": "r²SCAN+rVV10 without spin–orbit coupling or phonons, as the bare bands' conductivity masses, averaged over each edge's carriers at 300 K", "program": "The DFT code and BoltzTraP2 26.3.1", "known_error": "In our tests against HSE06 with spin–orbit coupling, r²SCAN's mean masses were 8% off for the electrons of 12 semiconductors and 13% off for the holes of nine, which were mostly too light."}, "notes": ["A carrier's mass is the harmonic mean over directions.", "The distance to the next band is the least at one k-point, among the states within 0.1 eV of the edge.", "Spin–orbit coupling on its heavy atoms can change the masses markedly.", "Coordinates of k are in the reciprocal axes of the conventional cell.", "The remaining notes are on the crystal's structure and ground state.", "r²SCAN+rVV10 puts Cu's and Ag's filled d levels too high, so such a compound's gap is typically 0.8 to 1.5 eV too narrow, and can close."], "caution": "The crystal's structure or ground state is in some doubt; see the notes after the results.", "values": {"electron_mass_mₑ": 0.67, "electron_masses_by_direction_mₑ": {"along a": 0.38, "along b": 0.72, "along c": 2.3}, "electron_density_of_states_mass_mₑ": 1.1, "effective_density_of_conduction_states_at_300_K_per_cm3": 2.8e+19, "conduction_bottom_at": "near k = (1, 0, 0.08)", "distance_to_the_next_conduction_band_eV": 0.21, "hole_mass_mₑ": 1.3, "hole_masses_by_direction_mₑ": {"along b": 0.99, "along a": 1.5, "along c": 1.5}, "hole_density_of_states_mass_mₑ": 1.9, "effective_density_of_valence_states_at_300_K_per_cm3": 6.8e+19, "valence_top_at": "near k = (0, 0.33, 0)", "distance_to_the_next_valence_band_eV": 0.29}, "structure": {"cell": {"a": 12.891, "b": 6.433, "c": 6.397}, "sites": [["Ag", "8c", 0.133, 0.0302, 0], ["Te", "4a", 0, 0, 0.423], ["Te", "4b", 0.25, 0.5212, 0.0549], ["O", "4b", 0.25, 0.1714, 0.3412], ["O", "8c", 0.0674, 0.1677, 0.6191], ["O", "8c", 0.1407, 0.6921, 0.9316]], "relaxed_in": "r²SCAN+rVV10", "starting_structure": "a calculated one from the Alexandria database"}, "ground_state": {"method": "r²SCAN+rVV10", "program": "dft", "energy_above_hull_meV_per_atom": 70, "magnetic_order": "none"}, "notes_on_the_results": {"notes": ["The remaining notes are on the crystal's structure and ground state.", "The crystal's relaxation moved far from the starting structure."]}, "run_times": {"this_property": ["r²SCAN+rVV10 single point with band energies, 6 runs (18 atoms, 32 k-points): from 10 s (bands at 40 k-points) to 58 s (bands at 320 k-points) on 16 vCPUs (AMD EPYC), summing to 3.4 min.", "r²SCAN+rVV10 single point with band energies (18 atoms, 32 k-points, bands at 2 k-points): 15 s on 4 vCPUs (AMD EPYC).", "BoltzTraP2, band interpolation and Boltzmann transport (18 atoms, 4 bands, 632 irreducible k-points): 21 s on 4 vCPUs (AMD EPYC).", "Together these used 57 vCPU-minutes."]}}